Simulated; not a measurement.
{"formula": "Sr2BiZrO6", "space_group": "P2_1/c", "property": "relaxed structure and formation energy", "method": {"name": "r²SCAN", "program": "dft", "known_error": "On oxides and halides in our tests, it missed measured formation enthalpies by 0.07 eV per atom and volumes by 1% on average. Its competing phases and elements may have used any of our builds. Put on one zero, their energies agreed within 0.13 meV per atom in nine of ten, but about one magnetic run in fifty ended in another state."}, "notes": ["A learned potential took the relaxation's first steps, and DFT finished it. No distortion of lower symmetry was looked for, except any that an order of spins or orbitals brings, so the crystal may be unstable against one.", "The values with spin–orbit coupling rest on a further run, with no atom moved. All the others leave it out. In our tests on four compounds of Pb, formation energies lay 0.12 eV per atom below measured enthalpies on average without the coupling, and 0.03 below with it.", "The hull is built from a list of measured and predicted phases of these elements, in the same method. Most of those were relaxed by a learned potential and then loosely by DFT, which in a few left the potential's cell as it was.", "In our tests the cohesive energies of 22 transition metals missed by 0.4 eV per atom on average, and a compound carries its elements' errors in proportion.", "Without spin–orbit coupling, which lowers free atoms of Tl, Pb, Bi and Po, the cohesive energy is too high.", "The states at the Fermi level are averaged over about 0.1 eV.", "A label such as O1 counts that element's sites, in the structure's order.", "Our list of phases has no other structure of this formula, so none was compared."], "caution": "Some of these results are doubtful; see the notes after them.", "values": {"formation_energy_eV_per_atom": -2.739, "energy_above_hull_meV_per_atom": 55, "cohesive_energy_eV_per_atom": 5.6, "band_gap_eV": 0.0, "states_at_fermi_level_per_eV_per_atom": 0.28, "unenhanced_sommerfeld_coefficient_mJ_per_K2_per_mol_of_atoms": 0.65, "density_g_per_cm3": 6.46, "volume_Å3_per_atom": 14.7, "magnetic_order": "none", "list_of_orders": [{"order": "parallel spins", "energy_meV_per_magnetic_atom": -1.2}, {"order": "no moments", "energy_meV_per_magnetic_atom": 0}], "formation_energy_with_spin_orbit_eV_per_atom": -2.69, "band_gap_with_spin_orbit_eV": 0.0, "states_at_fermi_level_with_spin_orbit_per_eV_per_atom": 0.28, "dimensions_of_bonding": 3, "is_polar": false, "nearest_neighbours_Å": {"Zr–O": 2.1, "Bi–O": 2.23, "Sr–O": 2.5}, "neighbours": {"Sr": "8 O at 2.50 to 2.97 Å [2 more O at 3.44 to 3.50 Å]", "Bi": "6 O (4 at 2.23 and 2 at 2.24 Å) [BiO₆ octahedron]", "Zr": "6 O at 2.10 Å [ZrO₆ octahedron]", "O1": "1 Zr at 2.10 Å, 1 Bi at 2.23 Å (Zr–O–Bi 149°) and 2 Sr at 2.50 and 2.62 Å", "O2": "1 Zr at 2.10 Å, 1 Bi at 2.23 Å (Zr–O–Bi 151°) and 3 Sr (1 at 2.53, 1 at 2.81 and 1 at 2.96 Å)", "O3": "1 Zr at 2.10 Å, 1 Bi at 2.24 Å (Zr–O–Bi 150°) and 3 Sr (1 at 2.53, 1 at 2.80 and 1 at 2.97 Å)"}, "shortest_distances_of_other_pairs_Å": {"Sr–Bi": 3.44, "Sr–Zr": 3.44}, "lowest_mixture_of_other_formulas": [{"formula": "SrBiO3", "space_group": "P2_1/c", "share_of_atoms": 0.5, "formation_energy_eV_per_atom": -1.995, "structure_is_from": "the Materials Project"}, {"formula": "SrZrO3", "space_group": "Pnma", "share_of_atoms": 0.5, "formation_energy_eV_per_atom": -3.592, "structure_is_from": "the Materials Project"}], "energy_above_that_mixture_meV_per_atom": 55}, "structure": {"cell": {"a": 5.871, "b": 5.99, "c": 10.209, "beta": 125.04}, "sites": [["Sr", "4e", 0.2603, 0.0437, 0.7497], ["Bi", "2a", 0, 0, 0], ["Zr", "2d", 0.5, 0, 0.5], ["O", "4e", 0.167, 0.0315, 0.2585], ["O", "4e", 0.2605, 0.6988, 0.0468], ["O", "4e", 0.3536, 0.2146, 0.05]], "relaxed_in": "r²SCAN", "before_relaxation": {"source": "a calculated one from the Alexandria database", "space_group": "P2_1/c", "cell": {"a": 5.929, "b": 6.068, "c": 10.322, "beta": 125.01}, "sites": [["Sr", "4e", 0.2606, 0.0453, 0.7493], ["Bi", "2a", 0, 0, 0], ["Zr", "2d", 0.5, 0, 0.5], ["O", "4e", 0.1639, 0.0345, 0.2588], ["O", "4e", 0.2606, 0.6972, 0.0482], ["O", "4e", 0.3575, 0.214, 0.0523]]}}, "notes_on_the_results": {"notes": ["Through its 8 O, Sr shares faces with 1 Bi and 1 Zr, edges with 4 Sr, 2 Bi and 2 Zr, and corners with 6 Sr, 1 Bi and 1 Zr. Through its 6 O, Bi shares faces with 2 Sr, edges with 4 Sr, and corners with 2 Sr and 6 Zr. Through its 6 O, Zr shares faces with 2 Sr, edges with 4 Sr, and corners with 2 Sr and 6 Bi.", "The formation energy is relative to fcc Sr (ferromagnetic in r²SCAN, unlike the real metal; the moments lower that metal by about 8 meV per Sr atom), rhombohedral Bi, ω-Zr (lower in r²SCAN than its usual form) and O₂ molecules.", "This is the lowest state found from two collinear starts. The list's distances and energies, per Bi or O atom, are from rougher runs with fewer k-points, on the structure relaxed from parallel spins. With the two compared states relaxed and with the full k-points, none of them keeps its moments.", "Its electrons could fill whole bands, but these overlap the next by at least 1.27 eV.", "By the formula's charges, its Bi has a partly filled s shell, so in the real crystal those ions may split into two valences and open a gap. In our tests BaBiO₃, SrBiO₃ and BiO₂ were metals with one Bi site, but had gaps in lower forms with two."]}, "run_times": {"relaxation_and_ground_state": ["The learned potential PET-MAD, first guess at the structure, which DFT may not use (20 atoms): 15 s on 4 vCPUs (AMD EPYC).", "r²SCAN single point (20 atoms, 36 k-points, spin-polarised): 23 s on 4 vCPUs (AMD EPYC).", "r²SCAN single point, 6 runs (20 atoms): from 7 s (96 k-points, light settings) to 41 s (294 k-points, spin-polarised) on 16 vCPUs (AMD EPYC), summing to 2.1 min.", "r²SCAN relaxation (20 atoms, 140 k-points, 4 steps): 17 s on 16 vCPUs (AMD EPYC).", "r²SCAN single point with band energies (20 atoms, 150 k-points, bands at 224 k-points): 16 s on 16 vCPUs (AMD EPYC).", "r²SCAN single point with density of states (20 atoms, 64 k-points, 512-point k-mesh for the density of states): 28 s on 16 vCPUs (AMD EPYC).", "r²SCAN+SOC single point with density of states (20 atoms, 64 k-points, 512-point k-mesh for the density of states): 79 s on 16 vCPUs (AMD EPYC).", "Together these used 73 vCPU-minutes."]}}